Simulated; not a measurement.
{"formula": "SrBiCoRuO6", "space_group": "Pc", "property": "effective masses", "method": {"name": "r²SCAN+U without spin–orbit coupling or phonons, as the bare bands' conductivity masses, averaged over each edge's carriers at 300 K", "program": "The DFT code and BoltzTraP2 26.3.1"}, "notes": ["A carrier's mass is the harmonic mean over directions.", "The distance to the next band is the least at one k-point, among the states within 0.1 eV of the edge.", "Spin–orbit coupling on its heavy atoms can change the masses markedly.", "The moments are held in their order, which a real crystal may have lost at 300 K. Another order, even of nearly the same energy, can halve or double a heavy mass.", "These masses can depend strongly on the U, and with the same U two codes differed by a quarter in one of our tests. Real carriers in such a crystal may hop as small polarons, which are left out.", "The remaining notes are on the crystal's structure and ground state.", "The magnetic orders were compared without spin–orbit coupling, which is strong on Ru, and can change which is lowest.", "r²SCAN+U can choose the wrong magnetic order, or give one to a crystal that really has none."], "caution": "Some of these results are doubtful; see the notes after them.", "structure": {"cell": {"a": 5.488, "b": 5.705, "c": 9.631, "beta": 124.61}, "sites": [["Sr", "2a", 0, 0.2108, 0], ["Bi", "2a", 0.4824, 0.3166, 0.4763], ["Co", "2a", 0.2569, 0.2424, 0.7479], ["Ru", "2a", 0.7648, 0.2426, 0.2545], ["O", "2a", 0.0512, 0.4414, 0.2407], ["O", "2a", 0.0944, 0.2307, 0.4972], ["O", "2a", 0.4685, 0.2843, 0.0123], ["O", "2a", 0.5127, 0.0542, 0.2928], ["O", "2a", 0.598, 0.4825, 0.7965], ["O", "2a", 0.9224, 0.0306, 0.7154]], "relaxed_in": "r²SCAN+U (U = 2.3 eV on Co)", "starting_structure": "a calculated one from the Alexandria database"}, "values": {"electron_mass_mₑ": 4.0, "electron_masses_by_direction_mₑ": {"at 18° from the normal to the ab plane": 2.3, "at 18° from a": 5.6, "along b": 7.4}, "electron_density_of_states_mass_mₑ": 4.0, "effective_density_of_conduction_states_at_300_K_per_cm3": 2e+20, "distance_to_the_next_conduction_band_of_its_spin_eV": 0.08, "hole_mass_mₑ": 6.0, "hole_masses_by_direction_mₑ": {"at 14° from the normal to the ab plane": 4.7, "along b": 6.4, "at 14° from a": 7.7}, "hole_density_of_states_mass_mₑ": 7.7, "effective_density_of_valence_states_at_300_K_per_cm3": 5.3e+20, "distance_to_the_next_valence_band_of_its_spin_eV": 0.0}, "ground_state": {"method": "r²SCAN+U", "program": "dft", "energy_above_hull_meV_per_atom": 7, "magnetic_order": "antiferromagnetic"}, "notes_on_the_results": {"notes": ["HSE06 puts a band edge in another valley, so the masses may differ from these.", "The gap of these bands, 1.04 eV, is well under HSE06's, 1.89, but HSE06 can overstate the gaps of such compounds, so either may be the nearer.", "The magnetic cell is twice as large as the crystal's primitive cell. That folds the bands, so the next band can be the same one, brought from another wavevector.", "The remaining notes are on the crystal's structure and ground state.", "The crystal has moments on Ru, which has no U, and in our tests on such compounds the gap in r²SCAN+U was typically a third of HSE06's."], "on_the_method": {"known_error": "We have no test on magnets or on bands as narrow as its electrons' and holes', whose masses depend strongly on the functional and the U, and whose real carriers often hop as small polarons."}}, "run_times": {"this_property": ["r²SCAN+U single point with band energies, 8 runs (40 atoms, 80 k-points, spin-polarised): from 55 s (bands at 5 k-points) to 5.7 min (bands at 250 k-points) on 16 vCPUs, summing to 33 min.", "BoltzTraP2, band interpolation and Boltzmann transport (40 atoms, 26 bands, 407 irreducible k-points): 23 s on 4 vCPUs (AMD EPYC).", "Together these used 8.8 vCPU-hours."]}}